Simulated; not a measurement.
{"formula": "ZrNi4B4", "space_group": "P4_2/nmc", "property": "optical response and colour of a metal", "method": {"name": "r²SCAN", "program": "dft", "known_error": "In our tests on 21 metals, its reflectance near 633 nm missed the measured one by 4 percentage points in the median, but by 19 to 28 in copper, TiN and AuAl₂, and in an earlier test by 38 in VN."}, "notes": ["The spectrum is that of independent particles, without local fields or spin–orbit coupling. The free electrons' damping isn't calculated, but taken as 0.1 eV. The transitions between bands are smeared by 0.1 eV, and their lifetimes, which would smooth peaks and dips, are left out.", "A reflectance is a flat surface's at normal incidence, and the colour is that of its mirror reflection in daylight. They and ε are means over polarisations. The film is free-standing and has that mean ε, and the sunlight is AM1.5G. The sphere is far smaller than the wavelength, and a value for a range is a mean over photon energy. The dip is the lowest clear local minimum from 390 to 750 nm, and its place is only rough.", "The lowest plasmon is taken as the first energy at which ε₁ rises through zero with an ε₂ under 2, or under 5 if that zero is sharp. The strongest peak of energy loss can lie far higher. Over 8 eV ε₁ often grazes zero, so the plasmon can be many eV wide, and another zero could have counted. Its energy hasn't been tested against measurement."], "structure": {"origin_choice": 2, "cell": {"a": 4.954, "c": 6.883}, "sites": [["Zr", "2a", 0.75, 0.25, 0.75], ["Ni", "8g", 0.25, 0.497, 0.6158], ["B", "8g", 0.25, 0.0765, 0.9103]], "relaxed_in": "r²SCAN", "starting_structure": "a guess, made by putting other elements into a known structure and scaling its cell"}, "values": {"unscreened_plasma_energy_of_free_electrons_eV": 4.02, "least_unscreened_plasma_energy_over_polarisations_eV": 3.58, "polarisation_of_plasmon_and_onset": "across c", "lowest_plasmon_eV": 20.74, "interband_onset_eV": null, "reflectance_percent": {"450 nm": 40, "550 nm": 54, "633 nm": 57, "650 nm": 56}, "permittivity_at_633_nm": {"ε1": -0.78, "ε2": 24}, "dip_in_reflectance": {"wavelength_nm": 740, "reflectance_percent": 52}, "interband_ε2": {"0.5 eV": 44, "0.75 eV": 35, "1 eV": 42, "1.25 eV": 26, "1.5 eV": 19, "2 eV": 23, "3 eV": 10, "5 eV": 9.8}, "plasmonic_quality_−ε1/ε2_at_633_nm": 0.03, "colour_CIELAB": {"L*": 79, "a*": -1, "b*": 14, "C*": 14}, "sunlight_absorbed_by_an_opaque_piece_percent": 44, "daylight_through_a_10_nm_film_percent": 27, "width_of_hyperbolic_range_eV": 0.0, "absorption_of_a_small_sphere_in_water_um2_per_um3": {"400 to 700 nm": 18, "700 to 1350 nm": 5.8}, "mean_interband_ε2_from_800_to_2500_nm": 33}, "ground_state": {"method": "r²SCAN", "program": "dft", "energy_above_hull_meV_per_atom": 91, "magnetic_order": "none"}, "notes_on_the_results": {"notes": ["The free electrons' plasma energy is 4.02 eV (4.2 across c and 3.6 along c). The plasmon is given for light polarised across c, where the crystal conducts best. That polarisation's ε₁ first rises through zero at 1.51 eV, but with an ε₂ of 17 that is too damped to count as a plasmon. The lowest zero that is sharp, or has little loss, is the plasmon at 20.74 eV.", "For light polarised across c, the ε₂ of the transitions between bands is already over 1 at 0.3 eV, the lowest energy that is looked at, so no onset is given. A clear window, in which it stays under 1 just above the plasmon, is looked for only where the plasmon lies under 5 eV.", "At 633 nm, by axis, ε is 1.1 + 25i across c and −4.4 + 21i along c. Depending on the polarisation, it reflects 57% across c and 59% along c, a contrast of 2 points.", "The absorption of a small sphere of it in water has no strong, clear peak between 0.5 and 5 eV, but rises to 44 μm² per μm³ by 5 eV. The sphere's plasmon needs ε₁ near −3.5 and a small ε₂.", "From 5.89 eV to 6.58 eV, ε₁ is negative for one polarisation and positive for another, and that is the widest of several such stretches. But to count as hyperbolic it has to be larger in size than ε₂ in both, and no such range is 0.05 eV wide. Within that stretch it comes nearest at 6.20 eV, where ε is 0.98 + 8.2i across c and −0.77 + 7.6i along c."]}, "run_times": {"this_property": ["r²SCAN single point with independent-particle optics (18 atoms, 360 k-points, 180-point k-mesh for the optics, 207 bands, k·p interpolation between the k-points): 2.2 min on 4 vCPUs (Intel Xeon)."]}}